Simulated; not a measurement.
{"film": "MoSi2", "face": "tetragonal MoSi₂(112)", "precursor": "Mo((CH3)3CN)2(N(CH3)2)2", "co_reactants": ["SiCl4", "H2"], "about": "A calculated cycle of thermal atomic layer deposition (ALD), in growth on one face of the film itself, so it says nothing of nucleation on another material. Its values are calculated, and use a measurement only where they say so. The precursor and the process may never have been tried, and volatility wasn't calculated. * marks an adsorbed species, (g) a gas and (s) a solid. Formulas show which atoms are joined, and no multiple bonds.", "caveat": "In rev-vdW-DF2's tests of this slab with Cl, CO and an adatom, a finer k-mesh than the energies' moved an energy of adsorption by up to 0.02 eV (1.8%), a wider cell (where the site was the same) by 0.03 eV (2.3%), and more held layers by 0.09 eV (7.4%), where the percentages are of those energies' mean size. Its outer atoms shift off their symmetric places, in patterns that lie within 0.02 eV a cell of one another. The film is taken to be this form of the crystal, though it may grow in another, or be amorphous.", "series": ["Thermal ALD on tetragonal MoSi₂(112) with SiCl4 and then H2, in which the metal's precursor changes", "Thermal ALD on tetragonal MoSi₂(112) from Mo((CH3)3CN)2(N(CH3)2)2, in which the co-reactant changes", "Thermal ALD from Mo((CH3)3CN)2(N(CH3)2)2 and SiCl4 and then H2, in which the film or its face changes"], "conditions": "Mo((CH3)3CN)2(N(CH3)2)2 at 10 Pa for 2 s, then SiCl4 at 100 Pa for 10 s, then H2 at 100 Pa for 10 s, each followed by 5 s in vacuum.", "method": {"slab": "The slab was cut from the crystal at rev-vdW-DF2's lattice (a = 3.215, c = 7.867 Å), and is 8.3 Å thick, with its lowest 57% of atoms held and Si outermost. In rev-vdW-DF2 it had the lowest surface energy of 19 endings of 9 low-index faces that aren't polar, each in its smallest cell, at chemical potentials midway between those of the film's equilibria with its two neighbouring solids.", "dft": "Plane-wave PAW DFT in our DFT code. Each adsorbed fragment and each step was calculated alone on a slab about 11 to 14 Å wide. Learned potentials proposed poses and paths, and rev-vdW-DF2 gave the structures and the adsorbates' harmonic vibrations. r²SCAN+rVV10, optB88-vdW and RPBE are single points on those. optB88-vdW is close kin to rev-vdW-DF2, so their agreement shows little. RPBE has no dispersion, and can leave a molecule unbound on those structures, which acts as a false barrier to its landing, so its kinetics means little for bulky precursors.", "network": "The steps were listed by rule: the loss of each ligand, the scissions of small fragments, chosen transfers of H and of ligands, and the ways to volatile products. A step outside that list may be faster. A metal complex or silane that any of our cycles doses is taken only in the pose in which it lands, even where a step makes it on the face. Some have a form that is lower by 0.2 to about 2 eV, so such a step can be far too slow. A larger ligand breaks down only by the one or two routes that a rough search with the learned potential PET-MAD found easiest, and takes H in one order. That choice matters: for one Ru precursor, adding other cycles' carbon fragments cut the growth 7 to 600 times, and the precursor's own deposition thousands of times.", "rates": "Harmonic transition-state theory, on the adsorbates' own modes less a saddle's lowest, with those under 50 cm⁻¹ raised to that, and ideal gases with their full entropy. There's no tunnelling, and equivalent paths count once. Diffusion and a molecule's landing in its adsorbed state are assumed to have no barrier. An atom joins or leaves a solid, with no barrier, as a bare adatom. On a flat face a lone one usually lies well above the solid, so the last ligand may leave more easily at a real step or island. A metal atom can also do so with one of the face's O, as at a kink, and in a further run with one halogen. Either can give etching, which may or may not be real. Where DFT's layers of a compound film's own elements, or of Al or Zn, gather into islands, atoms also pass straight between those and the solids, which can speed etching as well as growth, though a step's values are a lone adatom's. Other atoms first have to leave theirs.", "simulation": "Our own mean-field rate equations, with 15 sites a nm² and nothing fitted to measurements, ran from the clean face for up to 100 cycles. Residues can go on building up for thousands, so even a growth that isn't marked as still changing may later fall, or stop. By-products never return, one with a metal, Si or B but no C or H leaves no faster than its vapour pressure in that functional allows (where it isn't also a reactant, and the calculated solids and 100 Pa of O2 can make it up; RPBE's is often many powers of ten above the others', and can give false etching), and the face keeps its structure. In a cycle, residues stay on top and block the face, and a solid that their chemical potentials favour is only noted. The precursor was also run by itself, on the steps that all its cycles on this face share, and once more with its metal's carbides, nitrides, oxides and phosphides free to grow and one atomic layer of the film within reach. Any carbon of its own can also become graphite, with no barrier, in a third such run, and in no other. In those three its own O, and its N except on a nitride, are crowded as its other fragments are. No other solid has a surface of its own, so the model can miss the growth of an oxide that ends a real window. The cycles ended sooner only where they repeated exactly, or were very slow to integrate. Any others are marked as still changing if their deposit varied by over 5% plus 0.005 atoms a nm² in the last 30, unless they swing. A swing's mean can depend on the time steps. The metal and each calculated compound of the film's two elements can grow, with no barrier to nucleation or to mixing, though a bare metal atom reaches a compound only through its pure solid, and one atomic layer of the earlier film can react in each cycle, or in the whole of a reactant's run by itself. Many windows rest on that depth. Si or B that nothing takes up stays adsorbed, so its dose limits itself by assumption. Bare foreign adatoms that are under 1e-20 a site name no solid, unless the face also holds islands of them, or bare carbon chains.", "crowding": "A fragment's binding weakens as in DFT's layers of it, or of one with the same two or more atoms other than H, and steeply beyond the densest, which a small cell can make too sharp for a large ligand. Any other, and NH3, is raised by the layer's spreading pressure times its van der Waals footprint, and if it's volatile by at most its binding. Any attraction in DFT's layers is left out, unless single atoms gather into islands. A gas with a calculated vapour pressure counts as volatile above 1e-4 Pa, a sharp switch that can itself start or stop the growth. Only this cycle's own layers lend their curves, so another cycle on this face may crowd the same fragment differently. A molecule that may lie on top of the layer takes almost no room, so one that evaporates slowly can pile up past a layer. A metal complex's saddle is raised as its reactants are, and any other by the mean of its two sides. There are no hydrogen bonds between unlike species, so NH3 and H2O are hindered too much. In 5678 of our rev-vdW-DF2 calculations of a fragment or a saddle in a layer of another, made after this rule was chosen, the mean rise was 0.52 eV, and 0.80 eV by this rule, whose mean error was 0.50 eV (77% of the rises' mean size). 40% of those layers were of O, CO, Cl or F, and 75% on pure metals. A full layer can jam, since a step's products need their whole size in it, which can give a false lack of growth. Growth can be very sensitive to those sizes: making one residue 7% smaller cut one cycle's a hundredfold, and giving fragments that differ only in H their own sizes, in place of one, moved some onsets by over 200 K, in several functionals alike. The model also assumes that H crowds only H, that bare metal atoms crowd only each other, that a co-reactant's own O, N, halogen, Si, B, Al or Zn species crowd only each other (but for O beside a halide or oxide precursor), and that all the rest crowd each other. In DFT's layers those groups do crowd each other. The assumption stands in for a real layer's defects and for reactions on top of it, so the groups' amounts can add up to more than a real face holds. One further run has a single group. Where a layer was calculated in two cells, and its lone fragment binds more strongly in the wider one than in the narrower, that gain is left out, as is any smaller repulsion."}, "checks_against_measurements": ["This model missed our pass mark against published processes (70% of each outcome right, and temperatures within 50 K, better than guessing their median and 75% in order). So did an earlier version, whose cases guided its changes. It ran at its own doses, on flat faces, and is fitted to no case, but wasn't built blind to any. Growth counted, self-limited or not, at any temperature that the paper tried, unless one foreign solid stayed favoured. The figures are rev-vdW-DF2's. Its new cases are too few for a pass. Of 6 processes that grew the metal, it grew it in 3, but all of those are just old cases with one more dose. In 6 that grew an oxide or a nitride, it grew no metal, but nothing else either. For 7 precursors, its temperatures of decomposition were a mean 219 K from the published ones (42% of the absolute temperature; +162 K with its sign), or 120 K (23%; +40 K) if their carbon can become graphite, against 85 K for guessing their median. Many of the published ones are only upper bounds, and one is disputed. On the old cases, which are no test of the changes, it grew the metal in 19 of the 24 that did (RPBE in 4, and rev-vdW-DF2 in 2 if every adsorbate crowds every other), and wrongly in 3 of the 11 that didn't. It was off by 78 K (16%; +58 K) in 18 lowest reported temperatures of growth, against 47 K for guessing, and by 267 K (50%; +255 K) in 8 of decomposition, or 126 K (24%; +37 K) with graphite, against 86 K. Temperatures outside 50 to 650 °C count as those ends, and without graphite 9 of the 15 precursors didn't decompose below 650 °C. Most of the processes that grew the metal burn the ligands of Ru, Rh or Ir, and none confirms the model's growth from a chloride, or of a silicide or an aluminide.", "Against the tabulated enthalpies of 26 whole reactions of 12 precursors (halides, carbonyls and RuO₄), for each molecule of precursor, the mean absolute error was 1.57 eV (47% of the mean size) in rev-vdW-DF2, 1.59 (47%) in r²SCAN+rVV10, 1.94 (57%) in optB88-vdW and 1.76 (52%) in RPBE. Every one was too far uphill in every method, so the methods' spread doesn't show this error. VASP repeated three of them in all but RPBE, and was a further 0.05 to 0.36 eV uphill (2% to 13% of the error). In rev-vdW-DF2, 93 differences between them of over 0.3 eV (5.1 on average) were 15% off, and 95% had the right sign. So rev-vdW-DF2 missed our pass mark (0.5 eV and 15%). For 3 that burn two precursors' ligands, the mean absolute error was 5.53 eV (8.9% of the mean size) in rev-vdW-DF2, 4.46 (7.1%) in r²SCAN+rVV10, 5.67 (9.1%) in optB88-vdW and 4.88 (7.8%) in RPBE. So rev-vdW-DF2 missed our pass mark (the same).", "Against 15 barriers of small molecules on Ru, Rh, Ir and NiAl, derived from measurements (three are those of functionals that match molecular beams, one of them RPBE), the mean absolute error was 0.41 eV (46% of the mean size) in rev-vdW-DF2, 0.50 (55%) in r²SCAN+rVV10, 0.35 (39%) in optB88-vdW and 0.16 (18%) in RPBE. On average rev-vdW-DF2 put the 7 from the gas 0.56 eV (77%) too low, the 5 splittings on the surface 0.29 eV (31%) too low and the 3 recombinations 0.28 eV (22%) too high. In rev-vdW-DF2, 29 differences between them of over 0.2 eV (0.87 on average) were 58% off, and 86% had the right sign. So rev-vdW-DF2 missed our pass mark (0.2 eV and 25%, with differences under 50% off and 85% right in sign). RPBE met it. Trends between faces are barely tested. No measured case had a halogen, a precursor or a large ligand, or was on Mo or a silicide.", "Against 9 binding energies of H, O and small molecules on Ru, Rh and Ir, derived from measurements, the mean absolute error was 0.33 eV (29% of the mean size) in rev-vdW-DF2, 0.49 (43%) in r²SCAN+rVV10, 0.33 (29%) in optB88-vdW and 0.29 (25%) in RPBE. In rev-vdW-DF2, all of them were too strong. RPBE's error is mostly that of NH₃ and two alkanes, which it binds too weakly or not at all. In rev-vdW-DF2, 7 differences between them of over 0.2 eV (0.61 on average) were 25% off, and 100% had the right sign. So rev-vdW-DF2 missed our pass mark (0.2 eV and 25%, with differences under 50% off and 85% right in sign). Trends between faces are barely tested. No measured case had a halogen, a precursor or a large ligand, or was on Mo or a compound."], "this_network": {"fragments": 103, "steps": {"with a saddle": 143, "with no saddle on their lowest proposed path": 7, "with an estimated top": 3, "dropped, since a fragment of theirs falls apart by itself": 1}, "layers": 19}, "how_steps_are_given": "Each functional's list is the reaction energy and the barrier (electronic, in eV), and log10 of the rate constant per second at 200, 300 and 400 °C. All are for the bare face, and count from reactants that lie apart, so crowding changes them. A rate is the constant times each reactant's coverage, and a landing's is for one site at its dose's pressure. The bonds and the prefactor are rev-vdW-DF2's, and the prefactor goes with the electronic barrier at 300 °C. The lists of fastest steps rank only scissions, chosen transfers and desorption, and not additions or most other reverse steps, which may be faster.", "cycle": {"simulation": "rev-vdW-DF2's at 450 °C", "outcome": "self-limited growth, with solid Si3N4 favoured", "its last cycle's balance for each Mo atom, to two figures, without traces but with side reactions, which an endless supply of gas can make huge": "Mo((CH3)3CN)2(N(CH3)2)2(g) + 1.6 SiCl4(g) + 3 H2(g) → 0.063 Mo5Si3(s) + 0.68 MoSi2(s) + 2 CH3C(CH2)CH3(g) + 2 CH3NCH2(g) + 0.37 N2(g) + 6.2 HCl(g) + 1.2 NH3(g)", "route": "One closed route along that cycle's net flows, for one unit of MoSi2. Others run beside it, so its net reaction needn't be the balance.", "net": {"reaction": "Mo((CH3)3CN)2(N(CH3)2)2(g) + 2 SiCl4(g) + 5 H2(g) → MoSi2(s) + 2 CH3C(CH2)CH3(g) + 2 CH3NCH2(g) + 8 HCl(g) + 2 NH3(g)", "electronic energy, and free energy at 200, 300 and 400 °C with each gas at 1 bar, in eV": {"rev-vdW-DF2": [6.78, 1.95, 0.97, 0.0], "r²SCAN+rVV10": [7.19, 2.35, 1.37, 0.4], "optB88-vdW": [7.65, 2.82, 1.84, 0.86], "RPBE": [5.11, 0.27, -0.71, -1.68]}, "agreement": "The functionals disagree on the sign at 300 °C, where they differ by up to 2.55 eV, or 209% of its mean size.", "by_other_methods": {"about": "Enthalpy at 298 K, partly from measurement. The gases and the solid's free atoms are in each method, in Gaussians, with rev-vdW-DF2's vibrations. The atoms condense by their elements' measured enthalpies of sublimation (CRC Handbook, 2000), and a compound forms from its elements in rev-vdW-DF2. It has no spin–orbit coupling, whose lowering of a heavy atom would put deposition further downhill. No rate or simulation uses it. Against the tabulated enthalpies of 12 reductions of gaseous halides and oxides by H₂, the mean absolute error was 0.46 eV (20% of the mean size) in ωB97M-V, 0.55 (23%) in ωB97M(2) and 0.35 (15%) in CCSD(T). So ωB97M-V missed our pass mark (0.5 eV and 15%). On the 26 reactions by which the slabs' methods were checked, the mean absolute error was 0.72 eV (21% of the mean size) in ωB97M-V, 0.85 (25%) in ωB97M(2) and 0.32 (9.4%) in CCSD(T). On the 3 that burn ligands, the mean absolute error was 1.68 eV (2.7% of the mean size) in ωB97M-V, 1.68 (2.7%) in ωB97M(2) and 0.32 (2.1%) in CCSD(T) (on the 1 that gave a value). No scored case had Rh or Ir.", "enthalpy_at_25_°C_eV": {"ωB97M-V": 5.19, "ωB97M(2)": 6.05}}}, "doses": [{"dose": "Mo((CH3)3CN)2(N(CH3)2)2", "sum": "3/7 MoSi2(s) + Mo((CH3)3CN)2(N(CH3)2)2(g) → 2/7 Mo5Si3(s) + 2 CH3C(CH2)CH3(g) + 2 CH3NCH2(g) + 2 H2(g) + 2 N*", "steps": [{"step": "Mo((CH3)3CN)2(N(CH3)2)2(g) → Mo((CH3)3CN)2(N(CH3)2)2*", "rev-vdW-DF2": [-3.08, 0.0, 3.7, 3.6, 3.6], "r²SCAN+rVV10": [-3.47, 0.0, 3.7, 3.6, 3.6], "optB88-vdW": [-3.25, 0.0, 3.7, 3.6, 3.6], "RPBE": [-0.06, 0.0, -7.0, -6.8, -6.7]}, {"step": "Mo((CH3)3CN)2(N(CH3)2)2* → Mo((CH3)3CN)2(N(CH3)2)* + N(CH3)2*", "rev-vdW-DF2": [-1.5, 0.3, 9.8, 10.4, 10.8], "r²SCAN+rVV10": [-1.59, 0.36, 9.3, 9.9, 10.4], "optB88-vdW": [-1.4, 0.3, 9.8, 10.4, 10.8], "RPBE": [-1.81, 0.23, 10.6, 11.0, 11.3], "bonds_at_the_saddle": "Mo–N 3.82 Å", "log10_prefactor": 13.0}, {"step": "Mo((CH3)3CN)2(N(CH3)2)* → Mo((CH3)3CN)2* + N(CH3)2*", "rev-vdW-DF2": [-0.67, 0.38, 9.8, 10.5, 10.9], "r²SCAN+rVV10": [-0.84, 0.49, 8.6, 9.5, 10.1], "optB88-vdW": [-0.62, 0.37, 9.9, 10.6, 11.0], "RPBE": [-0.71, 0.24, 11.3, 11.7, 12.0], "bonds_at_the_saddle": "Mo–N 2.98 Å", "log10_prefactor": 13.8}, {"step": "Mo((CH3)3CN)2* → Mo((CH3)3CN)* + (CH3)3CN*", "rev-vdW-DF2": [-0.15, 1.24, -0.8, 1.5, 3.1], "r²SCAN+rVV10": [-0.09, 1.34, -1.8, 0.6, 2.4], "optB88-vdW": [-0.14, 1.24, -0.7, 1.5, 3.1], "RPBE": [-0.35, 1.39, -2.4, 0.2, 2.0], "bonds_at_the_saddle": "Mo–N 2.51 Å", "log10_prefactor": 12.4}, {"step": "Mo((CH3)3CN)* → Mo(CH3C(CH2)(CH3)N)* + H*", "rev-vdW-DF2": [-0.11, 1.04, 2.8, 4.5, 5.7], "r²SCAN+rVV10": [-0.06, 1.13, 1.9, 3.7, 5.0], "optB88-vdW": [-0.12, 1.11, 2.1, 3.9, 5.2], "RPBE": [-0.08, 1.16, 1.5, 3.5, 4.8], "bonds_at_the_saddle": "C–H 1.78 Å", "log10_prefactor": 13.7}, {"step": "Mo(CH3C(CH2)(CH3)N)* → Mo* + CH3C(CH2)(CH3)N*", "note": "Its lowest proposed path only rose, with no saddle, so the barrier is a lower bound for that path.", "rev-vdW-DF2": [-0.03, 0.88, 2.9, 4.5, 5.7], "r²SCAN+rVV10": [-0.14, 0.69, 5.0, 6.2, 7.1], "optB88-vdW": [-0.04, 0.87, 3.0, 4.6, 5.8], "RPBE": [0.33, 1.3, -1.6, 0.8, 2.5], "log10_prefactor": 12.3}, {"step": "(CH3)3CN* → CH3C(CH2)(CH3)N* + H*", "rev-vdW-DF2": [-0.4, 1.81, -5.0, -1.9, 0.3], "r²SCAN+rVV10": [-0.52, 1.79, -4.8, -1.7, 0.5], "optB88-vdW": [-0.41, 1.91, -6.0, -2.7, -0.4], "RPBE": [-0.38, 1.85, -5.4, -2.2, 0.0], "bonds_at_the_saddle": "C–H 1.47 Å", "log10_prefactor": 14.1}, {"step": "CH3C(CH2)(CH3)N* → CH3C(CH2)CH3* + N*", "times": "2", "rev-vdW-DF2": [0.18, 0.8, 5.9, 7.4, 8.4], "r²SCAN+rVV10": [0.17, 0.87, 5.2, 6.8, 7.9], "optB88-vdW": [0.14, 0.74, 6.6, 7.9, 8.8], "RPBE": [0.06, 0.57, 8.4, 9.4, 10.1], "bonds_at_the_saddle": "C–N 2.62 Å", "log10_prefactor": 14.4}, {"step": "CH3C(CH2)CH3* → CH3C(CH2)CH3(g)", "times": "2", "rev-vdW-DF2": [1.19, 1.19, 6.0, 8.1, 9.5], "r²SCAN+rVV10": [1.34, 1.34, 4.4, 6.7, 8.4], "optB88-vdW": [1.19, 1.19, 5.9, 8.0, 9.4], "RPBE": [0.23, 0.23, 13.0, 13.1, 13.1], "log10_prefactor": 18.5}, {"step": "N(CH3)2* → CH3NCH2* + H*", "times": "2", "rev-vdW-DF2": [0.32, 1.15, 1.5, 3.4, 4.7], "r²SCAN+rVV10": [0.26, 1.2, 0.9, 2.9, 4.3], "optB88-vdW": [0.31, 1.17, 1.2, 3.1, 4.5], "RPBE": [0.48, 1.32, -0.3, 1.9, 3.4], "bonds_at_the_saddle": "C–H 1.75 Å", "log10_prefactor": 13.5}, {"step": "CH3NCH2* → CH3NCH2(g)", "times": "2", "rev-vdW-DF2": [1.63, 1.63, 1.2, 4.1, 6.1], "r²SCAN+rVV10": [1.82, 1.82, -0.8, 2.5, 4.7], "optB88-vdW": [1.66, 1.66, 1.0, 3.9, 5.9], "RPBE": [0.84, 0.84, 9.7, 11.1, 12.0], "log10_prefactor": 18.5}, {"step": "2 H* → H2*", "times": "2", "rev-vdW-DF2": [0.98, 1.68, -3.9, -0.9, 1.2], "r²SCAN+rVV10": [1.19, 1.86, -5.8, -2.5, -0.1], "optB88-vdW": [1.0, 1.76, -4.7, -1.6, 0.6], "RPBE": [0.97, 1.75, -4.6, -1.5, 0.7], "bonds_at_the_saddle": "H–H 0.95 Å", "log10_prefactor": 13.8}, {"step": "H2* → H2(g)", "times": "2", "rev-vdW-DF2": [0.06, 0.06, 11.5, 11.4, 11.4], "r²SCAN+rVV10": [0.06, 0.06, 11.5, 11.5, 11.4], "optB88-vdW": [0.08, 0.08, 11.3, 11.3, 11.2], "RPBE": [-0.02, 0.0, 12.3, 12.1, 12.0], "log10_prefactor": 12.0}, {"step": "Mo* → Mo(s)", "reaction_energy_eV": {"rev-vdW-DF2": -0.7, "r²SCAN+rVV10": -0.64, "optB88-vdW": -0.71, "RPBE": -0.48}}, {"step": "5/7 MoSi2(s) → 1/7 Mo5Si3(s) + Si*", "times": "2", "reaction_energy_eV": {"rev-vdW-DF2": 0.59, "r²SCAN+rVV10": 0.69, "optB88-vdW": 0.53, "RPBE": 0.58}}, {"step": "1/2 Mo(s) + Si* → 1/2 MoSi2(s)", "times": "2", "reaction_energy_eV": {"rev-vdW-DF2": -0.72, "r²SCAN+rVV10": -0.85, "optB88-vdW": -0.66, "RPBE": -0.72}}]}, {"dose": "SiCl4", "sum": "2/7 Mo5Si3(s) + 2 SiCl4(g) → 10/7 MoSi2(s) + 8 Cl*", "steps": [{"step": "SiCl4(g) → SiCl4*", "times": "2", "rev-vdW-DF2": [-0.41, 0.0, 4.8, 4.8, 4.7], "r²SCAN+rVV10": [-0.42, 0.0, 4.8, 4.8, 4.7], "optB88-vdW": [-0.52, 0.0, 4.8, 4.8, 4.7], "RPBE": [0.23, 0.23, -0.9, -0.3, 0.2]}, {"step": "SiCl4* → SiCl3* + Cl*", "times": "2", "rev-vdW-DF2": [-1.45, 4.0, 5.5, 6.5], "r²SCAN+rVV10": [-1.54, 0.95, 2.5, 4.3, 5.5], "optB88-vdW": [-1.46, 0.87, 3.4, 5.0, 6.1], "RPBE": [-1.36, 1.13, 0.7, 2.7, 4.2], "bonds_at_the_saddle": "Si–Cl 2.16 Å", "log10_prefactor": 12.7}, {"step": "SiCl3* → SiCl2* + Cl*", "times": "2", "rev-vdW-DF2": [-0.32, 0.23, 10.1, 10.5, 10.8], "r²SCAN+rVV10": [-0.35, 0.3, 9.3, 9.8, 10.2], "optB88-vdW": [-0.26, 0.34, 8.8, 9.5, 9.9], "RPBE": [-0.12, 0.61, 6.0, 7.1, 7.9], "bonds_at_the_saddle": "Cl–Si 2.62 Å", "log10_prefactor": 12.5}, {"step": "SiCl2* → SiCl* + Cl*", "times": "2", "rev-vdW-DF2": [-0.26, 0.29, 9.4, 10.0, 10.4], "r²SCAN+rVV10": [-0.31, 0.37, 8.6, 9.3, 9.8], "optB88-vdW": [-0.18, 0.32, 9.1, 9.7, 10.1], "RPBE": [-0.37, 0.32, 9.2, 9.8, 10.2], "bonds_at_the_saddle": "Cl–Si 2.32 Å", "log10_prefactor": 12.6}, {"step": "SiCl* → Cl* + Si*", "times": "2", "rev-vdW-DF2": [-0.59, 0.3, 9.5, 10.1, 10.4], "r²SCAN+rVV10": [-0.56, 0.52, 7.2, 8.1, 8.8], "optB88-vdW": [-0.61, 0.23, 10.3, 10.7, 11.0], "RPBE": [-0.62, 0.35, 9.0, 9.6, 10.1], "bonds_at_the_saddle": "Si–Cl 2.22 Å", "log10_prefactor": 12.7}, {"step": "1/7 Mo5Si3(s) + Si* → 5/7 MoSi2(s)", "times": "2", "reaction_energy_eV": {"rev-vdW-DF2": -0.59, "r²SCAN+rVV10": -0.69, "optB88-vdW": -0.53, "RPBE": -0.58}}]}, {"dose": "H2", "sum": "7 H2(g) + 8 Cl* + 2 N* → 8 HCl(g) + 2 NH3(g)", "steps": [{"step": "H2(g) → H2*", "times": "7", "rev-vdW-DF2": [-0.06, 0.0, 5.8, 5.7, 5.7], "r²SCAN+rVV10": [-0.06, 0.0, 5.8, 5.7, 5.7], "optB88-vdW": [-0.08, 0.0, 5.8, 5.7, 5.7], "RPBE": [0.02, 0.02, 5.8, 5.7, 5.7]}, {"step": "H2* → 2 H*", "times": "7", "rev-vdW-DF2": [-0.98, 0.7, 3.0, 4.2, 4.9], "r²SCAN+rVV10": [-1.19, 0.66, 3.4, 4.5, 5.2], "optB88-vdW": [-1.0, 0.76, 2.4, 3.6, 4.5], "RPBE": [-0.97, 0.78, 2.2, 3.4, 4.3], "bonds_at_the_saddle": "H–H 0.95 Å", "log10_prefactor": 10.3}, {"step": "Cl* + H* → HCl*", "times": "8", "rev-vdW-DF2": [1.75, 1.96, -7.1, -3.6, -1.1], "r²SCAN+rVV10": [1.94, 2.19, -9.5, -5.5, -2.7], "optB88-vdW": [1.8, 2.05, -8.0, -4.3, -1.7], "RPBE": [1.74, 2.02, -7.7, -4.0, -1.5], "bonds_at_the_saddle": "Cl–H 1.47 Å", "log10_prefactor": 13.7}, {"step": "HCl* → HCl(g)", "times": "8", "rev-vdW-DF2": [0.27, 0.27, 11.5, 11.9, 12.1], "r²SCAN+rVV10": [0.29, 0.29, 11.3, 11.7, 12.0], "optB88-vdW": [0.3, 0.3, 11.2, 11.6, 11.9], "RPBE": [-0.01, 0.0, 13.0, 13.1, 13.1], "log10_prefactor": 14.2}, {"step": "H* + N* → NH*", "times": "2", "rev-vdW-DF2": [0.03, 1.3, -0.2, 2.1, 3.7], "r²SCAN+rVV10": [0.06, 1.43, -1.6, 1.0, 2.8], "optB88-vdW": [0.09, 1.39, -1.2, 1.3, 3.1], "RPBE": [0.07, 1.35, -0.7, 1.7, 3.4], "bonds_at_the_saddle": "N–H 1.57 Å", "log10_prefactor": 13.6}, {"step": "NH* + H* → NH2*", "times": "2", "rev-vdW-DF2": [0.12, 1.8, -5.0, -1.8, 0.4], "r²SCAN+rVV10": [0.12, 1.85, -5.7, -2.3, 0.0], "optB88-vdW": [0.15, 1.88, -6.0, -2.6, -0.2], "RPBE": [-0.11, 1.81, -5.2, -1.9, 0.3], "bonds_at_the_saddle": "N–H 1.56 Å", "log10_prefactor": 14.0}, {"step": "NH2* + H* → NH3*", "times": "2", "rev-vdW-DF2": [0.58, 1.45, -2.7, -0.1, 1.8], "r²SCAN+rVV10": [0.64, 1.57, -4.0, -1.2, 0.8], "optB88-vdW": [0.67, 1.54, -3.7, -0.9, 1.1], "RPBE": [0.58, 1.54, -3.7, -0.9, 1.1], "bonds_at_the_saddle": "N–H 1.47 Å", "log10_prefactor": 12.6}, {"step": "NH3* → NH3(g)", "times": "2", "rev-vdW-DF2": [0.94, 0.94, 6.5, 8.0, 9.0], "r²SCAN+rVV10": [1.09, 1.09, 4.9, 6.7, 8.0], "optB88-vdW": [0.91, 0.91, 6.8, 8.2, 9.2], "RPBE": [0.59, 0.59, 10.2, 11.1, 11.7], "log10_prefactor": 16.3}]}]}, "competing_reactions": {"fastest_steps_of_each_reactant_and_ligand": {"Mo((CH3)3CN)2(N(CH3)2)2*": [{"step": "Mo((CH3)3CN)2(N(CH3)2)2* → Mo((CH3)3CN)2(N(CH3)2)* + N(CH3)2*", "values": "as above"}, {"step": "Mo((CH3)3CN)2(N(CH3)2)2* + H* → Mo((CH3)3CN)2(N(CH3)2)* + HN(CH3)2*", "rev-vdW-DF2": [-1.14, 1.59, -2.4, 0.4, 2.4], "r²SCAN+rVV10": [-1.21, 1.73, -4.0, -0.9, 1.3], "optB88-vdW": [-0.95, 1.68, -3.4, -0.4, 1.8], "RPBE": [-1.35, 1.57, -2.3, 0.5, 2.5], "bonds_at_the_saddle": "Mo–N 3.65 Å, N–H 1.45 Å", "log10_prefactor": 14.4}, {"step": "Mo((CH3)3CN)2(N(CH3)2)2* → Mo((CH3)3CN)2(CH3NCH2)(N(CH3)2)* + H*", "rev-vdW-DF2": [0.04, 1.36, -2.2, 0.2, 1.8], "r²SCAN+rVV10": [-0.03, 1.47, -3.3, -0.8, 1.0], "optB88-vdW": [0.07, 1.39, -2.4, 0.0, 1.7], "RPBE": [-0.18, 2.11, -10.1, -6.4, -3.7], "bonds_at_the_saddle": "C–H 1.62 Å", "log10_prefactor": 12.2}, {"step": "Mo((CH3)3CN)2(N(CH3)2)2* → Mo((CH3)3CN)2(N(CH3)2)2(g)", "rev-vdW-DF2": [3.08, 3.08, -8.6, -3.1, 0.7], "r²SCAN+rVV10": [3.47, 3.47, -12.7, -6.5, -2.1], "optB88-vdW": [3.25, 3.25, -10.4, -4.6, -0.5], "RPBE": [0.06, 0.06, 13.0, 13.1, 13.1], "log10_prefactor": 24.0}], "SiCl4*": [{"step": "SiCl4* → SiCl4(g)", "rev-vdW-DF2": [0.41, 0.41, 12.0, 12.5, 12.9], "r²SCAN+rVV10": [0.42, 0.42, 11.8, 12.4, 12.8], "optB88-vdW": [0.52, 0.52, 10.8, 11.6, 12.1], "RPBE": [-0.23, 0.0, 13.0, 13.1, 13.1], "log10_prefactor": 16.1}, {"step": "SiCl4* → SiCl3* + Cl*", "values": "as above"}], "H2*": [{"step": "H2* → H2(g)", "values": "as above"}, {"step": "H2* → 2 H*", "values": "as above"}], "(CH3)3CN*": [{"step": "(CH3)3CN* → CH3C(CH2)(CH3)N* + H*", "values": "as above"}], "N(CH3)2*": [{"step": "N(CH3)2* → CH3NCH2* + H*", "values": "as above"}]}, "the_precursor_alone": {"about": "One dose and purge of the precursor on the clean face at 400 °C, in rev-vdW-DF2's simulation.", "gases_given_off_less_taken_up_per_nm2": {"CH3NCH2(g)": 9.3, "CH3C(CH2)CH3(g)": 7.7, "H2(g)": 6.6, "Mo((CH3)3CN)2(N(CH3)2)2(g)": -4.7, "(CH3)3CNH2(g)": 1.7, "HN(CH3)2(g)": 0.16, "NH3(g)": 0.027}, "left_on_each_nm2": {"N*": 7.7, "H*": 0.12}, "one_of_its_routes": "3/7 MoSi2(s) + Mo((CH3)3CN)2(N(CH3)2)2(g) → 2/7 Mo5Si3(s) + (CH3)3CNH2(g) + CH3C(CH2)CH3(g) + 2 CH3NCH2(g) + 1/2 H2(g) + N*", "steps": [{"step": "Mo((CH3)3CN)2(N(CH3)2)2(g) → Mo((CH3)3CN)2(N(CH3)2)2*", "values": "as above"}, {"step": "Mo((CH3)3CN)2(N(CH3)2)2* → Mo((CH3)3CN)2(N(CH3)2)* + N(CH3)2*", "values": "as above"}, {"step": "Mo((CH3)3CN)2(N(CH3)2)* → Mo((CH3)3CN)2* + N(CH3)2*", "values": "as above"}, {"step": "Mo((CH3)3CN)2* → Mo((CH3)3CN)* + (CH3)3CN*", "values": "as above"}, {"step": "Mo((CH3)3CN)* → Mo(CH3C(CH2)(CH3)N)* + H*", "values": "as above"}, {"step": "Mo(CH3C(CH2)(CH3)N)* → Mo* + CH3C(CH2)(CH3)N*", "values": "as above"}, {"step": "CH3C(CH2)(CH3)N* → CH3C(CH2)CH3* + N*", "values": "as above"}, {"step": "CH3C(CH2)CH3* → CH3C(CH2)CH3(g)", "values": "as above"}, {"step": "N(CH3)2* → CH3NCH2* + H*", "times": "2", "values": "as above"}, {"step": "(CH3)3CN* + H* → (CH3)3CNH*", "rev-vdW-DF2": [0.22, 1.66, -3.6, -0.7, 1.4], "r²SCAN+rVV10": [0.21, 1.71, -4.2, -1.1, 1.1], "optB88-vdW": [0.23, 1.73, -4.3, -1.2, 1.0], "RPBE": [-0.26, 1.62, -3.2, -0.3, 1.8], "bonds_at_the_saddle": "N–H 1.59 Å", "log10_prefactor": 14.0}, {"step": "(CH3)3CNH* + H* → (CH3)3CNH2*", "rev-vdW-DF2": [0.36, 1.37, -1.2, 1.2, 3.0], "r²SCAN+rVV10": [0.4, 1.5, -2.6, 0.1, 2.0], "optB88-vdW": [0.45, 1.45, -2.1, 0.5, 2.3], "RPBE": [0.4, 1.48, -2.4, 0.3, 2.1], "bonds_at_the_saddle": "N–H 1.54 Å", "log10_prefactor": 13.3}, {"step": "(CH3)3CNH2* → (CH3)3CNH2(g)", "rev-vdW-DF2": [1.37, 1.37, 3.7, 6.0, 7.6], "r²SCAN+rVV10": [1.51, 1.51, 2.2, 4.7, 6.5], "optB88-vdW": [1.41, 1.41, 3.3, 5.6, 7.3], "RPBE": [0.55, 0.55, 12.4, 13.1, 13.1], "log10_prefactor": 18.0}, {"step": "CH3NCH2* → CH3NCH2(g)", "times": "2", "values": "as above"}, {"step": "2 H* → H2*", "times": "1/2", "values": "as above"}, {"step": "H2* → H2(g)", "times": "1/2", "values": "as above"}, {"step": "Mo* → Mo(s)", "values": "as above"}, {"step": "5/7 MoSi2(s) → 1/7 Mo5Si3(s) + Si*", "times": "2", "values": "as above"}, {"step": "1/2 Mo(s) + Si* → 1/2 MoSi2(s)", "times": "2", "values": "as above"}]}, "by_thermodynamics": {"about": "Each reactant's most favourable overall reaction by itself or with the film, whatever its rate, among the calculated solids and this network's gases, by rev-vdW-DF2's free energy at 300 °C.", "Mo((CH3)3CN)2(N(CH3)2)2": {"reaction": "13/6 MoSi2(s) + Mo((CH3)3CN)2(N(CH3)2)2(g) → Si3N4(s) + 19/6 MoC(s) + 4/3 SiC(s) + 15/2 CH4(g)", "electronic energy, and free energy at 200, 300 and 400 °C with each gas at 1 bar, in eV": {"rev-vdW-DF2": [-10.04, -14.23, -14.95, -15.66], "r²SCAN+rVV10": [-10.97, -15.16, -15.88, -16.59], "optB88-vdW": [-10.77, -14.96, -15.68, -16.39], "RPBE": [-8.23, -12.43, -13.14, -13.85]}, "agreement": "The functionals agree on the sign at 300 °C, where they differ by up to 2.74 eV, or 18% of its mean size."}, "SiCl4": "none", "H2": "none"}, "decomposition_in_the_gas": {"method": "Single points in Gaussian bases in our DFT code, on PBE0-D3(BJ) structures, for the single steps that a search with the learned potential OrbMol-v2 found likeliest. Saddles have transition-state theory's rates, and bonds that break without one a ceiling, from rejoining at every collision. The rates are for 10 Pa of the vapour in 100 Pa of N2, and are forward ones alone, so less is lost where the products rejoin. Surfaces, chains and routes of several steps aren't counted, and can be far faster. Against 5 measured rates of silanes' and aluminium alkyls' eliminations at high pressure, the rates were off by a mean factor of 18.1 in ωB97M-V, 19.8 in PBE0-D3(BJ) and 86.0 in r²SCAN-D4. As free-energy barriers, in ωB97M-V, 8 differences between them of over 0.2 eV (0.68 on average) were 29% off, and 100% had the right sign. So ωB97M-V missed our pass mark (tenfold, with differences under 50% off and 85% right in sign). No transition metal's rate was checked, nor the slowing at low pressure. These rates aren't in the simulation.", "Mo((CH3)3CN)2(N(CH3)2)2": {"fastest_at_400_°C": "Mo((CH3)3CN)2(N(CH3)2)2 → Mo(CH3C(CH3)N)((CH3)3CN)(N(CH3)2)2 + CH3", "log10 of a ceiling on the calculated channels' forward rate per second at 200, 300 and 400 °C": {"ωB97M-V": [-6.4, -2.9, 0.1], "PBE0-D3(BJ)": [-5.2, -2.0, 0.5], "r²SCAN-D4": [-5.2, -1.6, 1.5], "ωB97M(2)": [-6.3, -3.0, -0.6]}}, "SiCl4": {"fastest_at_400_°C": "SiCl4 → SiCl3 + Cl", "log10 of a ceiling on the calculated channels' forward rate per second at 200, 300 and 400 °C": {"ωB97M-V": [-33.7, -25.2, -19.3], "PBE0-D3(BJ)": [-31.8, -23.6, -18.0], "r²SCAN-D4": [-31.6, -23.5, -17.9], "ωB97M(2)": [-33.3, -24.9, -19.1], "CCSD(T)": [-32.7, -24.4, -18.6]}}, "H2": {"fastest_at_400_°C": "H2 → 2 H", "log10 of a ceiling on the calculated channels' forward rate per second at 200, 300 and 400 °C": {"ωB97M-V": [-39.8, -31.6, -25.8], "PBE0-D3(BJ)": [-38.0, -30.1, -24.5], "r²SCAN-D4": [-39.4, -31.3, -25.6], "ωB97M(2)": [-39.8, -31.6, -25.8], "CCSD(T)": [-40.2, -31.9, -26.1]}}}}, "simulated_growth": {"about": "Simulated every 25 °C. Growth is the metal's atoms a nm² in the last cycle, and counts from 0.15. It's unlimited, as in chemical vapour deposition, if it's over 30 or if a dose of the precursor by itself still deposits over a quarter as much after 200 to 1,900 s of it, on the shared steps, which lack any traps or routes that this cycle's add. That deposit may then still be changing, by tenfold or more. What one reactant deposits otherwise is named at about that share, and etching is a net loss of the metal. Such rates assume an endless supply of gas. Self-limited growth needn't be saturated, since the cycle may clear the residues that stop a reactant by itself. A window is where growth is self-limited, the metal's share of the deposit is within 9 at.% of the film's, the precursor doesn't go on depositing with its residues, and no foreign solid is named. One is named only if it's favoured at the end of every dose (in unlimited growth, of the precursor's), among the elements and the incomplete set of compounds, nearly all binary, that were calculated. The face also has to hold over one atom a nm² of each of its foreign elements, even if only in whole ligands, so a solid may be favoured within a window too. Of several, the one that gains most for each of its atoms is named, though another may be more stable. Wherever growth passed those tests as self-limited, up to five cycles were also run with the precursor's dose 100 times as long, and likewise with that of any co-reactant with Al or Zn. The precursor's part of a deposit is its metal, and that co-reactant's is all the rest. Unless that part was then under 4.5 atoms a nm², or under 7.5 times the usual growth, whole runs followed with the dose 10 and 100 times as long, and one that swings gives its mean. A rise from one length to the next is steep if each usual dose's length adds over 0.15 atoms a nm², and over a quarter of the usual growth. Growth doesn't count as self-limited where that part passes 45 atoms a nm² (80 for the precursor on a metal, with a co-reactant of Si or B, or with one of Al or Zn where the precursor alone deposits under 0.15) with or after a steep rise, even if it then levels off. Where the hundredfold dose gave under 45, but over 13.5 and over 22.5 times the usual growth, a dose 1,000 times as long was run too, which counts only if its own rise is steep. All those runs start from the clean face, which a longer dose can poison sooner, so a rise can be missed. The amounts are given up to 400 °C, and not for the further runs. All four functionals put every checked deposition from a halide, a carbonyl or RuO4 too far uphill, by about half of its enthalpy's mean size, so a lack of growth, or etching, may be false even where they agree.", "doubt": "Any metal from the precursor by itself grows at this compound face's rates, though it would soon cover the face, so such growth may be false. The precursor's carbon has no sink in the model's main runs, so any that stays shuts the face, and limits the growth by assumption. A lack of deposition by the precursor alone, or a window's upper end, is therefore no sign that it's stable. In the other limit, if its carbon can also become graphite with no barrier, which may be too easy, the precursor alone first goes on depositing at 500 °C in rev-vdW-DF2. Only bare C atoms and chains become graphite, so any other fragments can jam the face, and delay that by over 100 K. Near or below the simulated amounts of N*, DFT's layers rebuild the face or react, so their saturation is unsure, and a real face may go on reacting.", "rev-vdW-DF2": {"outcomes": {"50 to 425 °C": "no growth of MoSi2, with solid Si3N4 favoured", "450 °C": "self-limited growth, with solid Si3N4 favoured", "475 °C": "self-limited growth, off the film's composition, with solid Si3N4 favoured", "500 °C": "self-limited growth, off the film's composition, with solid Si3N4 favoured; the precursor by itself deposits more if its residues can form MoN", "525 to 575 °C": "unlimited growth, off the film's composition, with solid Si3N4 favoured; the precursor by itself deposits more if its residues can form MoN", "600 to 650 °C": "unlimited growth, off the film's composition, with solid MoN favoured; the precursor by itself deposits more if its residues can form MoN"}, "°C": [100, 150, 200, 250, 300, 350, 400], "Mo in a cycle": [0, 0, 0.0067, 0.026, 0, 0.013, 0.047], "Si in a cycle": [0, 0, 0, 0, 0, 0.016, 0.074], "Mo from the precursor alone, with no sink for its carbon": [0, 0, 0.011, 0.011, 0.011, 0, 0], "Mo from the precursor alone, if its residues can form solids, and its carbon graphite, with no barrier": [0, 0, 0.028, 0.023, 0.015, 0.0059, 0], "still_changing_in_the_last_cycle": "250 to 275 °C", "earlier_cycles_that_did_grow_where_the_last_doesn't,_if_ten_or_more": {"275 °C": 17, "300 °C": 12}, "C left in broken ligands by its first dose": [0, 0, 0, 0.0056, 0], "at_400_°C_where_the_cycles_give_no_growth": {"left_on_each_nm2": {"N*": 9.5, "Cl*": 1.8, "H*": 0.1}, "most_limiting_step": "NH* + H* → NH2*, in the dose and purge of H2. Its barrier on the bare face is 1.80 eV. Made ten times faster both ways, it raises the growth a few cycles later from 0.047 to 0.11, the most of 21 tried that pile up no residue. Over the last 20 of 200 more cycles the mean growth is 0.11 with that haste, and 0.047 without."}}, "r²SCAN+rVV10": {"outcomes": {"50 to 225 °C": "no growth of MoSi2, with solid Si3N4 favoured", "250 to 300 °C": "no growth of MoSi2, with solid Si3N4 favoured; the precursor by itself deposits more if its residues can form MoN", "325 to 425 °C": "no growth of MoSi2, with solid Si3N4 favoured", "450 to 575 °C": "self-limited growth, off the film's composition, with solid Si3N4 favoured", "600 to 625 °C": "self-limited growth, off the film's composition, with solid Si3N4 favoured; the precursor by itself deposits more if its residues can form MoN", "650 °C": "unlimited growth, off the film's composition, with solid Si3N4 favoured; the precursor by itself deposits more if its residues can form MoN"}, "°C": [100, 150, 200, 250, 300, 350, 400], "Mo in a cycle": [0, 0, 0.011, 0.018, 0.0077, 0.029, 0.082], "Si in a cycle": [0, 0, 0, 0, 0, 0, 0.0066], "Mo from the precursor alone, with no sink for its carbon": [0, 0, 0.021, 0.025, 0.0056, 0, 0], "the same if its residues can form solids": [0, 0, 0.025, 0.18, 0.85, 0, 0], "Mo from the precursor alone, if its residues can form solids, and its carbon graphite, with no barrier": [0, 0, 0.025, 0.18, 0.85, 0, 0], "still_changing_in_the_last_cycle": "250 and 425 °C", "earlier_cycles_that_did_grow_where_the_last_doesn't,_if_ten_or_more": {"250 °C": 14, "275 °C": 18, "300 °C": 12}, "C left in broken ligands by its first dose": [0.03, 0.4, 0.033, 0, 0, 0, 0], "at_400_°C_where_the_cycles_give_no_growth": {"left_on_each_nm2": {"N*": 11, "Cl*": 1.5, "H*": 0.75, "MoCl*": 0.33}, "most_limiting_step": "None was found within a few cycles, but making NH* + H* → NH2* ten times faster both ways helps later. Over the last 20 of 200 more cycles the mean growth is 0.29 with that haste, and 0.087 without. No other step was followed so long."}}, "optB88-vdW": {"outcomes": {"50 to 475 °C": "no growth of MoSi2, with solid Si3N4 favoured", "500 °C": "unlimited growth, with solid Si3N4 favoured", "525 to 650 °C": "unlimited growth, off the film's composition, with solid Si3N4 favoured; the precursor by itself deposits more if its residues can form MoN"}, "°C": [100, 150, 200, 250, 300, 350, 400], "Mo in a cycle": [0, 0, 0, 0.025, 0.009, 0, 0.0052], "Si in a cycle": [0, 0, 0, 0, 0, 0.0091, 0.044], "Mo from the precursor alone, with no sink for its carbon": [0, 0, 0.023, 0.0055, 0.011, 0.021, 0], "Mo from the precursor alone, if its residues can form solids, and its carbon graphite, with no barrier": [0, 0, 0.027, 0.012, 0.025, 0.006, 0], "still_changing_in_the_last_cycle": "275 to 300 and 425 °C", "earlier_cycles_that_did_grow_where_the_last_doesn't,_if_ten_or_more": {"300 °C": 13, "325 °C": 14}, "C left in broken ligands by its first dose": [0, 0, 0, 0, 0.011], "at_400_°C_where_the_cycles_give_no_growth": {"left_on_each_nm2": {"N*": 11, "Cl*": 2.6, "H*": 0.28}, "most_limiting_step": "2 N* → N2*, in the dose and purge of SiCl4. Its barrier on the bare face is 2.87 eV. Made ten times faster both ways, it raises the growth a few cycles later from 0.0052 to 0.015, the most of 19 tried that pile up no residue. Over the last 20 of 200 more cycles the mean growth is 0.019 with that haste, and 0.0051 without."}}, "RPBE": {"outcomes": {"50 to 650 °C": "no growth of MoSi2"}, "°C": [100, 150, 200, 250, 300, 350, 400], "Mo in a cycle": [0, 0, 0, 0, 0, 0, 0], "Si in a cycle": [0, 0, 0, 0, 0, 0, 0], "Mo from the precursor alone, with no sink for its carbon": [0, 0, 0, 0, 0, 0, 0], "Mo from the precursor alone, if its residues can form solids, and its carbon graphite, with no barrier": [0, 0, 0, 0, 0, 0, 0], "C left in broken ligands by its first dose": [0, 0, 0, 0, 0, 0, 0], "at_400_°C_where_the_cycles_give_no_growth": {"left_on_each_nm2": {"H*": 0.22}, "most_limiting_step": "Mo((CH3)3CN)2(N(CH3)2)2* → Mo((CH3)3CN)2(N(CH3)2)* + N(CH3)2*, in the dose and purge of Mo((CH3)3CN)2(N(CH3)2)2. Its barrier on the bare face is 0.23 eV. Made ten times faster both ways, it raises the growth a few cycles later from 8.4e-08 to 7.7e-07, the most of 25 tried that pile up no residue. Over the last 20 of 200 more cycles the mean growth is 7.7e-07 with that haste, and 8.6e-08 without."}}, "rev-vdW-DF2, if every adsorbate crowds every other": {"50 to 275 °C": "no growth of MoSi2, with solid Si3N4 favoured", "300 to 375 °C": "no growth of MoSi2, with solid Si3N4 favoured; the precursor by itself deposits more if its residues can form MoN", "400 to 450 °C": "no growth of MoSi2, with solid Si3N4 favoured", "475 °C": "unlimited growth, off the film's composition, with solid Si3N4 favoured", "500 to 650 °C": "unlimited growth, off the film's composition, with solid MoN favoured; the precursor by itself deposits more if its residues can form MoN"}, "rev-vdW-DF2, if a metal atom can join or leave the film with one halogen, as at a kink": {"50 to 425 °C": "no growth of MoSi2, with solid Si3N4 favoured", "450 °C": "self-limited growth, with solid Si3N4 favoured", "475 °C": "self-limited growth, off the film's composition, with solid Si3N4 favoured", "500 °C": "self-limited growth, off the film's composition, with solid Si3N4 favoured; the precursor by itself deposits more if its residues can form MoN", "525 to 575 °C": "unlimited growth, off the film's composition, with solid Si3N4 favoured; the precursor by itself deposits more if its residues can form MoN", "600 to 650 °C": "unlimited growth, off the film's composition, with solid MoN favoured; the precursor by itself deposits more if its residues can form MoN"}}, "one_simulated_cycle": {"about": "Cycle 100 of rev-vdW-DF2's simulation at 450 °C, on each nm². Only the largest amounts are given.", "doses": [{"dose": "Mo((CH3)3CN)2(N(CH3)2)2", "gases_given_off_less_taken_up": {"CH3NCH2(g)": 0.36, "CH3C(CH2)CH3(g)": 0.36, "H2(g)": 0.34, "Mo((CH3)3CN)2(N(CH3)2)2(g)": -0.18, "HCl(g)": 0.031, "N2(g)": 0.014}, "left_after_its_purge": {"N*": 9.2, "Cl*": 1.0}, "change_in_solids": {"MoSi2(s)": -0.076, "Mo5Si3(s)": 0.051}}, {"dose": "SiCl4", "gases_given_off_less_taken_up": {"SiCl4(g)": -0.28, "N2(g)": 0.029, "HCl(g)": 0.0092}, "left_after_its_purge": {"N*": 9.2, "Cl*": 2.1}, "change_in_solids": {"MoSi2(s)": 0.2, "Mo5Si3(s)": -0.043}}, {"dose": "H2", "gases_given_off_less_taken_up": {"HCl(g)": 1.1, "H2(g)": -0.88, "NH3(g)": 0.22, "N2(g)": 0.023}, "left_after_its_purge": {"N*": 8.9, "Cl*": 1.0}, "change_in_solids": {}}]}, "simulated_window_up_to_400_°C": {"rev-vdW-DF2": "none", "r²SCAN+rVV10": "none", "optB88-vdW": "none", "RPBE": "none", "agreement": "No functional has one.", "rev-vdW-DF2, if every adsorbate crowds every other": "none", "rev-vdW-DF2, if a metal atom can join or leave the film with one halogen, as at a kink": "none"}}